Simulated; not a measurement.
{"formula": "Ba13Sn8Si6As22", "space_group": "I-42m", "property": "Mössbauer parameters", "of": {"nucleus": "119Sn"}, "method": {"name": "r²SCAN+rVV10", "program": "dft", "known_error": "In our tests its isomer shifts missed 27 measured ones by 0.12 mm/s on average, and its splittings were typically a quarter off, and too large for tin(II)."}, "notes": ["The parameters are for atoms at rest. Velocities are for the γ ray of 23.87 keV. The splitting has the sign of eQVzz, for the excited level's tabulated quadrupole moment Q of −132 mb (Stone, IAEA, INDC(NDS)-0833, 2021).", "The isomer shift is against CaSnO₃ or SnO₂, from the density at the nucleus by a straight line that is fitted to the measured shifts of 27 sites. How well it ranks similar crystals hasn't been tested.", "Spin–orbit coupling is left out, which can move the gradients at and beside Sn. In our tests it moved some heavy elements' by next to nothing, and Bi's in Bi₂Se₃ by over half."], "caution": "The crystal's structure or ground state is in some doubt; see the notes after the results.", "structure": {"cell": {"a": 14.488, "c": 13.624}, "sites": [["Ba", "2a", 0, 0, 0], ["Ba", "8i", 0.1675, 0.1675, 0.326], ["Ba", "16j", 0.1255, 0.367, 0.5844], ["Sn", "16j", 0.0497, 0.2279, 0.8334], ["Si", "4d", 0, 0.5, 0.25], ["Si", "8i", 0.0846, 0.0846, 0.5994], ["As", "4e", 0, 0, 0.2844], ["As", "8g", 0.1868, 0, 0.5], ["As", "8i", 0.1695, 0.1695, 0.9738], ["As", "8i", 0.1791, 0.1791, 0.6981], ["As", "16j", 0.0922, 0.3982, 0.3444]], "relaxed_in": "r²SCAN+rVV10", "starting_structure": "a measured one from the Crystallography Open Database"}, "values": {"sites": {"Sn": {"isomer_shift_mm_per_s": 2.55, "quadrupole_splitting_mm_per_s": 1.28, "Vzz_1e21_V_per_m2": -15.2, "asymmetry": 0.27, "Vzz_axis": "at 41° to its shortest bond (to As)"}}}, "ground_state": {"method": "r²SCAN+rVV10", "program": "dft", "energy_above_hull_meV_per_atom": 0, "magnetic_order": "none"}, "notes_on_the_results": {"notes": ["By Löwdin's projections, Sn's valence shell holds 1.55 s and 2.25 p electrons, of which the p orbital along the axis of Vzz holds 0.90 electrons, and the two across it 0.67 each on average. These counts move charge from anions to cations, so they compare only between sites with like neighbours, and to about 0.03 electron. In our tests such counts followed large changes of a gradient, but not always those of about 10%. In a few test crystals an s electron was worth about +3.6 mm/s of shift, and a p electron −0.4.", "The remaining notes are on the crystal's structure and ground state.", "At its size, the gap in r²SCAN+rVV10 is typically 20 to 40% too narrow, by our tests, and can be under half the real one."]}, "run_times": {"this_property": ["r²SCAN+rVV10 single point with electric field gradients (49 atoms, 3×3×3 k-mesh): 71 s on 16 vCPUs (AMD EPYC).", "r²SCAN+rVV10 single point (49 atoms, 3×3×3 k-mesh): 87 s on 16 vCPUs (AMD EPYC).", "Together these used 42 vCPU-minutes."]}}